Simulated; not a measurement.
{"formula": "Hf5MnRu4", "space_group": "P4/mmm", "property": "electric field gradients and quadrupole couplings", "method": {"name": "r²SCAN", "program": "dft", "known_error": "In our tests on 74 crystals, none a known magnet or with a U, 83 quadrupole couplings lay typically 10% from the measured ones, but small ones can be far off, and in four salts with nearly degenerate d orbitals Fe's Mössbauer splittings were mostly 1.6 to 3 times too large."}, "notes": ["The gradients are for atoms at rest. Vzz is the tensor's principal value of largest size. A coupling is the size of eQVzz/h, for the isotope's tabulated quadrupole moment Q (Stone, IAEA, INDC(NDS)-0833, 2021). A site's number counts its element's sites in the structure's order.", "Spin–orbit coupling is left out, which can move the gradients at and beside Hf. In our tests it moved some heavy elements' by next to nothing, and Bi's in Bi₂Se₃ by over half.", "The gradients are those of the magnetic state, whose order, uneven filling of the orbitals or slight distortion can give a site a gradient or an asymmetry that the structure's symmetry forbids. Where it makes a site's atoms differ, the largest is given. An NQR line leaves out the hyperfine field of that order, which would split it."], "caution": "The crystal's structure or ground state is in some doubt; see the notes after the results.", "structure": {"cell": {"a": 3.211, "c": 16.088}, "sites": [["Hf", "1a", 0, 0, 0], ["Hf", "2g", 0, 0, 0.2026], ["Hf", "2g", 0, 0, 0.4048], ["Mn", "1d", 0.5, 0.5, 0.5], ["Ru", "2h", 0.5, 0.5, 0.1003], ["Ru", "2h", 0.5, 0.5, 0.3004]], "relaxed_in": "r²SCAN", "starting_structure": "a calculated one from the Alexandria database"}, "values": {"sites": {"Hf1": {"Vzz_1e21_V_per_m2": null}, "Hf2": {"Vzz_1e21_V_per_m2": null}, "Hf3": {"Vzz_1e21_V_per_m2": null}, "Mn": {"Vzz_1e21_V_per_m2": 1.24, "asymmetry": 0.0, "Vzz_axis": "along c", "isotope": "55Mn", "quadrupole_coupling_size_MHz": 9.88, "highest_NQR_line_MHz": 2.97}, "Ru1": {"Vzz_1e21_V_per_m2": null}, "Ru2": {"Vzz_1e21_V_per_m2": -0.6, "asymmetry": 0.0, "isotope": "101Ru", "quadrupole_coupling_size_MHz": 6.72, "highest_NQR_line_MHz": 2.02}}}, "ground_state": {"method": "r²SCAN", "program": "dft", "energy_above_hull_meV_per_atom": 28, "magnetic_order": "ferromagnetic", "kind_of_order_is_decided_in_this_method": false}, "notes_on_the_results": {"notes": ["In 10²¹ V/m², Vzz comes out as +0.32 (asymmetry 0.00) at Hf1, +0.22 (asymmetry 0.00) at Hf2, −1.16 (asymmetry 0.00) at Hf3 and +0.18 (asymmetry 0.00) at Ru1. That isn't given as a value, since it changes much with the k-points.", "By Löwdin's projections, Mn's d orbitals hold 6.01 electrons, and dxy + dx²−y² − (dxz + dyz)/2 − dz² is −0.04, with z along the axis of Vzz. These counts move charge from anions to cations, so they compare only between sites with like neighbours, and to about 0.03 electron. A positive imbalance makes Vzz more positive, but uneven p orbitals, which aren't counted, often outweigh it.", "At Ru2, a coarser mesh of k-points may change the gradient by up to a quarter, or by 0.04 × 10²¹ V/m² where it is small.", "The remaining notes are on the crystal's structure and ground state.", "The magnetic order is undecided, since the lowest states are too close to rank with confidence. DFT often gives a metal weak moments that the real one lacks, so this one's may not be real."]}, "run_times": {"this_property": ["r²SCAN single point with electric field gradients, 2 runs (10 atoms, spin-polarised): 47 s (1,176 k-points) and 2.3 min (2,400 k-points) on 16 vCPUs (AMD EPYC).", "r²SCAN single point (10 atoms, 512 k-points, spin-polarised): 3.2 min on 4 vCPUs (AMD EPYC).", "Together these used 62 vCPU-minutes."]}}